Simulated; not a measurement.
{"formula": "C5H7NO5S", "space_group": "P2_1/c", "property": "Bader charges", "method": {"name": "r²SCAN+rVV10, with Bader's analysis of the density", "program": "our DFT code", "known_error": "In our tests on over 100 crystals, our DFT code's and VASP's mean charges of an element differed by 0.01 e in the median, and by about 0.3 e at most, in perchlorates, where our DFT code's match a calculation with all the electrons."}, "notes": ["Sites are numbered by element in the order of the structure's list, and are given only where an element's atoms differ by 0.05 e or more.", "A Bader charge is not an oxidation state: in a salt it's usually smaller, and in an alloy it also counts how the atoms share the space.", "Our own script averages the atoms' charges, and gives any maximum of the density on a bond between two like atoms of a non-metal or metalloid to those atoms.", "The remaining notes are on the crystal's structure and ground state.", "In a crystal of molecules, the gap in r²SCAN+rVV10 was typically 35 to 45% narrower than by G₀W₀ in our tests."], "values": {"mean_charges_e": {"C": 0.34, "H": 0.35, "O": -1.36, "N": -1.37, "S": 4.04}, "charges_of_unlike_sites_e": {"C1": 0.65, "C2": 0.02, "C3": 0.03, "C4": 0.51, "C5": 0.48, "H1": 0.12, "H2": 0.66, "H3": 0.12, "H4": 0.16, "H5": 0.67, "H6": 0.16, "H7": 0.54, "O1": -1.22, "O2": -1.42, "O3": -1.34, "O4": -1.41, "O5": -1.4}, "mean_basin_volumes_Å3": {"C": 9.4, "H": 3.8, "O": 16.7, "N": 12.7, "S": 3.6}}, "structure": {"cell": {"a": 10.321, "b": 10.54, "c": 6.486, "beta": 97.06}, "sites": [["C", "4e", 0.0761, 0.2495, 0.3207], ["C", "4e", 0.0916, 0.117, 0.3233], ["C", "4e", 0.188, 0.1736, 0.8401], ["C", "4e", 0.2154, 0.0673, 0.3444], ["C", "4e", 0.3087, 0.2291, 0.86], ["H", "4e", 0.0081, 0.0543, 0.3089], ["H", "4e", 0.1116, 0.7428, 0.2056], ["H", "4e", 0.1788, 0.0715, 0.8393], ["H", "4e", 0.2343, 0.5334, 0.8508], ["H", "4e", 0.3759, 0.6463, 0.6207], ["H", "4e", 0.3981, 0.1749, 0.8728], ["H", "4e", 0.4121, 0.1033, 0.3746], ["O", "4e", 0.0388, 0.6937, 0.6994], ["O", "4e", 0.2175, 0.6368, 0.191], ["O", "4e", 0.3536, 0.5795, 0.5104], ["O", "4e", 0.413, 0.7402, 0.8082], ["O", "4e", 0.4293, 0.5424, 0.1794], ["N", "4e", 0.3204, 0.1436, 0.3619], ["S", "4e", 0.3543, 0.6327, 0.2846]], "relaxed_in": "r²SCAN+rVV10", "starting_structure": "a measured one from the Crystallography Open Database"}, "ground_state": {"method": "r²SCAN+rVV10", "program": "our DFT code", "energy_above_hull_meV_per_atom": 156, "magnetic_order": "none"}, "notes_on_the_results": {"notes": ["The remaining notes are on the crystal's structure and ground state.", "Its volume ends 8% smaller than in the measured structure from which it began. The calculation leaves out thermal and zero-point expansion."]}, "run_times": {"this_property": ["Our DFT code, r²SCAN+rVV10 single point with Bader charges (76 atoms, 60 k-points): 81 s on 16 vCPUs (Intel Xeon)."]}}